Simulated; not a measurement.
{"formula": "CsAg2BiS3", "space_group": "P2_1/c", "property": "Bader charges", "method": {"name": "r²SCAN+rVV10, with Bader's analysis of the density", "program": "our DFT code", "known_error": "In our tests on over 100 crystals, our DFT code's and VASP's mean charges of an element differed by 0.01 e in the median, and by about 0.3 e at most, in perchlorates, where our DFT code's match a calculation with all the electrons."}, "notes": ["Sites are numbered by element in the order of the structure's list, and are given only where an element's atoms differ by 0.05 e or more.", "A Bader charge is not an oxidation state: in a salt it's usually smaller, and in an alloy it also counts how the atoms share the space.", "Our own script averages the atoms' charges, and gives any maximum of the density on a bond between two like atoms of a non-metal or metalloid to those atoms.", "The values leave out spin–orbit coupling.", "The remaining notes are on the crystal's structure and ground state.", "r²SCAN+rVV10 puts Cu's and Ag's filled d levels too high, so such a compound's gap is typically 0.6 to 1.1 eV too narrow, and can close.", "With spin–orbit coupling a gap in r²SCAN+rVV10 is usually too narrow, so it needn't be nearer the real one than the gap without."], "caution": "The crystal's structure or ground state is in some doubt; see the notes after the results.", "values": {"mean_charges_e": {"Cs": 0.8, "Ag": 0.3, "Bi": 1.36, "S": -0.92}, "charges_of_unlike_sites_e": {"Ag1": 0.25, "Ag2": 0.36, "S1": -0.83, "S2": -0.95, "S3": -0.99}, "mean_basin_volumes_Å3": {"Cs": 35.2, "Ag": 22.4, "Bi": 21.5, "S": 27.3}}, "structure": {"cell": {"a": 13.335, "b": 8.1, "c": 6.882, "beta": 99.57}, "sites": [["Cs", "4e", 0.1765, 0.1185, 0.318], ["Ag", "4e", 0.0861, 0.7468, 0.5308], ["Ag", "4e", 0.2646, 0.6419, 0.3505], ["Bi", "4e", 0.4972, 0.1296, 0.7538], ["S", "4e", 0.0866, 0.5443, 0.2771], ["S", "4e", 0.3759, 0.6378, 0.0482], ["S", "4e", 0.3783, 0.1243, 0.0446]], "relaxed_in": "r²SCAN+rVV10", "starting_structure": "a measured one from the Crystallography Open Database"}, "ground_state": {"method": "r²SCAN+rVV10", "program": "our DFT code", "energy_above_hull_meV_per_atom": 0, "magnetic_order": "none"}, "notes_on_the_results": {"notes": ["The remaining notes are on the crystal's structure and ground state.", "The ground state's band edges weren't searched for again with spin–orbit coupling, so its gap with that may be too wide."]}, "run_times": {"this_property": ["Our DFT code, r²SCAN+rVV10 single point with Bader charges (28 atoms, 60 k-points): 35 s on 16 vCPUs (AMD EPYC)."]}}